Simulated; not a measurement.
{"formula": "Pd2PtAg", "space_group": "R-3m", "property": "electric field gradients and quadrupole couplings", "method": {"name": "r²SCAN", "program": "our DFT code", "known_error": "These runs use our DFT code's usual PAW data, as the ground state did."}, "notes": ["The gradients are for atoms at rest. Vzz is the tensor's principal value of largest size. A coupling is the size of eQVzz/h, for the isotope's tabulated quadrupole moment Q (Stone, IAEA, INDC(NDS)-0833, 2021).", "Spin–orbit coupling is left out, which can move the gradients at and beside Pt. In our tests it moved some heavy elements' by next to nothing, and Bi's in Bi₂Se₃ by over half.", "We haven't compared a gradient at Pt with measurement, so the known error doesn't cover it.", "The gradients are those of the magnetic state, whose order, uneven filling of the orbitals or slight distortion can give a site a gradient or an asymmetry that the structure's symmetry forbids. Where it makes a site's atoms differ, the largest is given. An NQR line leaves out the hyperfine field of that order, which would split it."], "caution": "Some of these results are doubtful; see the notes after them.", "structure": {"cell": {"a": 2.78, "c": 27.759}, "sites": [["Pd", "6c", 0, 0, 0.2509], ["Pt", "3a", 0, 0, 0], ["Ag", "3b", 0, 0, 0.5]], "relaxed_in": "r²SCAN", "starting_structure": "a calculated one from the Alexandria database"}, "values": {"sites": {"Pd": {"Vzz_1e21_V_per_m2": -3.2, "asymmetry": 0.0, "isotope": "105Pd", "quadrupole_coupling_size_MHz": 51.1, "highest_NQR_line_MHz": 15.3}, "Pt": {"Vzz_1e21_V_per_m2": -3.5, "asymmetry": 0.0, "Vzz_axis": "along c"}, "Ag": {"Vzz_1e21_V_per_m2": -2.63, "asymmetry": 0.0}}}, "ground_state": {"method": "r²SCAN", "program": "our DFT code", "energy_above_hull_meV_per_atom": 31, "magnetic_order": "ferromagnetic", "kind_of_order_is_decided_in_this_method": false}, "notes_on_the_results": {"notes": ["By Löwdin's projections in our DFT code, Pt's d orbitals hold 8.96 electrons, and dxy + dx²−y² − (dxz + dyz)/2 − dz² is −0.13, with z along the axis of Vzz. These counts move charge from anions to cations, so they compare only between sites with like neighbours, and to about 0.03 electron. A positive imbalance makes Vzz more positive, but uneven p orbitals, which aren't counted, often outweigh it.", "The gradient at Pd and Pt is what is left of large parts that cancel. In our repeats of gradients over 0.3 × 10²¹ V/m² that passed our other checks, our DFT code's and VASP's sizes differed by over a quarter at 3 of 36 sites of Pd.", "At Pd and Ag, a coarser mesh of k-points may change the gradient by up to a quarter, or by 0.04 × 10²¹ V/m² where it is small.", "The remaining notes are on the crystal's structure and ground state.", "The crystal lies 31 meV per atom above another structure of this formula, one from OQMD in space group Cmmm.", "The magnetic order is undecided, since the lowest states are too close to rank with confidence. DFT often gives a metal weak moments that the real one lacks, so this one's may not be real.", "Spin–orbit coupling takes the ground state's largest spin moment from 0.25 to 0.17 μB."]}, "run_times": {"this_property": ["Our DFT code, r²SCAN single point with electric field gradients (4 atoms, 16,000 k-points, spin-polarised): 61 s on 16 vCPUs (Intel Xeon).", "Our DFT code, r²SCAN single point with electric field gradients on a coarser k-mesh as a check (4 atoms, 6,912 k-points, spin-polarised): 73 s on 16 vCPUs (Intel Xeon).", "Our DFT code, r²SCAN single point (4 atoms, 3,456 k-points, spin-polarised): 47 s on 16 vCPUs (Intel Xeon).", "Together these used 48 vCPU-minutes."]}}